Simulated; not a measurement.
{"subject": "Diffusion of Mo along the coincidence interface of Ir(111) with Ta-terminated WC-type TaN(0001)", "series": ["Solutes and the host's own atoms diffusing along the coincidence interface of Ir(111) with Ta-terminated WC-type TaN(0001), in which the moving element changes", "Diffusion of Mo along interfaces of Ir (fcc), in which the liner or cap changes"], "method": "Plane-wave PAW r²SCAN, at a cutoff of 570 eV, with no spin–orbit coupling, zero-point energy, tunnelling or entropy. The periodic cell has 187 sites and one defect, 10.9 Å from its images. Its size is fixed, as are the atoms at its second interface, 13.4 Å away through the Ir and 10.9 Å on the other side. The perfect crystal's cell has 108 sites, and meshes that are about as dense. A learned potential proposed the defect's forms and the hops between them, some of several atoms at once, from 4.5 Å into the Ir, where heights are negative, to 1.0 Å beyond the interface. The guest wasn't tried on the sites of the TaN or inside that, where it may lie lower. An optimiser of ours then relaxed on r²SCAN's forces the forms that might be lowest, and the forms and saddles of the lowest routes, aiming at 0.03 eV/Å, on 4 k-points and with a Gaussian smearing of 0.25 eV. Those runs had no spin. It passed by those of the host's hops that the potential, corrected by the case's DFT results, put about 0.3 eV or more under their route's top. Hops in which atoms pass from site to site in a ring round the cell were left out. Each relaxed hop was traced from end to end, in steps that move no atom by more than about 1 Å, so a short one may have no points but its ends and its top. No frequencies were calculated. Each energy is a single point on 25 k-points, with a search for lower electronic states, extrapolated from a smearing of 0.15 eV. There the program solves a few k-points and interpolates to the rest, and the search's trials take a coarser mesh. The other methods are such single points on r²SCAN's deciding structures, on 25 k-points, scaled to their own volume of Ir: PBEsol (480 eV, lengths × 0.9959) and RPBE (480 eV, lengths × 1.011). Lengths, charges and moments are r²SCAN's. A route is a chain of hops that carries Mo on without end, at least partly along the named direction, and its migration barrier is its highest point over that defect's lowest form. A guest and its vacancy or extra atom travel together, within about half the cell's width, so routes on which they part are left out. Each activation energy counts from the lowest state in its own cell, so where the interface binds the mover it can have a higher one than the crystal and still carry more. An activation energy adds the cost of forming that defect from the lowest state of Mo in the same cell, with the host's atoms taken from or given to the perfect crystal.", "known_errors": "In random cases without a gap, a second search, twice as hard and on another potential, changed the easiest direction's value by 0.03 eV on average (2% of the mean value), and by over 0.1 eV in 4 of 32, and the other direction's by 0.02 eV on average (1% of the mean value), and by over 0.1 eV in 3 of 32. In tests, mostly of metals' grain boundaries, a new search in a cell of about twice the area changed the easiest direction's value by 0.15 eV on average (8% of the mean value), and by over 0.1 eV in 7 of 12, and the other direction's by 0.13 eV on average (6% of the mean value), and by over 0.1 eV in 3 of 11. One ordered boundary or interface at 0 K isn't a real one, which is more disordered and has many routes.", "lab_check": "This sort missed its lab check, of activation energies along wires' interfaces. Differences between liners or caps were off by 0.39 eV, or 128% of their measured size. Real liners and caps are often amorphous, and ours are crystals.", "clean_interface": {"method": "r²SCAN", "surface_cells_of_wire_and_partner": [16, 13], "angle_between_their_shortest_lattice_vectors_deg": 13.9, "wire_strain_percent": 0, "partner_principal_strains_percent": [2.7, 2.7], "wire_thickness_A": 13.4, "partner_thickness_A": 10.9, "wire_atoms_in_a_full_layer": 16, "wire_atoms_added_at_the_interface": 0, "wires_outer_layers": [{"atoms": 16, "spacing_from_the_partners_first_layer_A": 2.27}], "pairs_across_the_interface": {"Ir-N": {"shortest_A": 3.61}, "Ir-Ta": {"shortest_A": 2.5, "within_3.73_A": {"pairs_per_nm2": 52.7, "mean_A": 3.01}}}, "work_of_separation_J_m2": 6.1, "work_of_parting_one_layer_within_the_wire_J_m2": 3.76, "found_by": "learned potentials' searches over translations and the number of the wire's atoms, with the lowest forms relaxed in r²SCAN. The orientation and termination were chosen, and the interface was kept sharp."}, "doubts": ["Some of these results are doubtful; see the notes after them."], "in_the_perfect_crystal": [{"defect": "Mo on a site", "searched": {"PET-MAD": {"starts": 5, "forms": 1}, "r²SCAN": {"forms": 1}}, "forms": [{"form": "A", "Mo": {"neighbours_A": {"Ir": [2.7, 2.7, 2.7, 2.7, 2.7, 2.7, 2.7, 2.7, 2.7, 2.7, 2.7, 2.71]}, "next_atom_beyond_those_A": 3.84, "Voronoi_volume_A3": 14.0, "from_the_nearest_Ir_site_A": 0.0, "Bader_charge_e": 1.23}, "over_the_lowest_form_eV": {"r²SCAN": 0.0}}], "lowest_form_over_the_lowest_state_of_Mo_here_eV": {"r²SCAN": 0.0, "PBEsol": 0.0, "RPBE": 0.0}}, {"defect": "Mo in place of Ir, with one Ir vacancy", "searched": {"PET-MAD": {"starts": 20, "forms": 6, "paths": 12}, "r²SCAN": {"forms": 4, "paths": 2}}, "forms": [{"form": "A", "Mo": {"neighbours_A": {"Ir": [2.68, 2.68, 2.68, 2.68, 2.71, 2.71, 2.71, 2.72, 2.72, 2.72, 2.72, 2.76]}, "next_atom_beyond_those_A": 3.82, "Voronoi_volume_A3": 14.0, "from_the_nearest_Ir_site_A": 0.04, "Bader_charge_e": 1.24}, "emptiest_Ir_site_before_it_was_emptied": {"neighbours_A": {"Ir": [2.72, 2.72, 2.72, 2.72, 2.72, 2.72, 2.72, 2.72, 2.72, 2.72, 2.72, 2.72]}, "next_atom_beyond_those_A": 3.84, "Voronoi_volume_A3": 14.2}, "nearest_atom_to_that_site_now_A": 2.68, "Mo_to_that_A": 5.39, "over_the_lowest_form_eV": {"r²SCAN": 0.0}}, {"form": "B", "Mo": {"neighbours_A": {"Ir": [2.7, 2.7, 2.7, 2.7, 2.7, 2.7, 2.7, 2.71, 2.71, 2.71, 2.71, 2.71]}, "next_atom_beyond_those_A": 3.84, "Voronoi_volume_A3": 14.0, "from_the_nearest_Ir_site_A": 0.0, "Bader_charge_e": 1.23}, "emptiest_Ir_site_before_it_was_emptied": {"neighbours_A": {"Ir": [2.72, 2.72, 2.72, 2.72, 2.72, 2.72, 2.72, 2.72, 2.72, 2.72, 2.72, 2.72]}, "next_atom_beyond_those_A": 3.84, "Voronoi_volume_A3": 14.2}, "nearest_atom_to_that_site_now_A": 2.66, "Mo_to_that_A": 7.19, "over_the_lowest_form_eV": {"r²SCAN": 0.05}}, {"form": "C", "Mo": {"neighbours_A": {"Ir": [2.66, 2.66, 2.66, 2.66, 2.69, 2.69, 2.71, 2.73, 2.73, 2.73, 2.73]}, "next_atom_beyond_those_A": 3.77, "Voronoi_volume_A3": 15.0, "from_the_nearest_Ir_site_A": 0.05, "Bader_charge_e": 1.23}, "emptiest_Ir_site_before_it_was_emptied": {"neighbours_A": {"Ir": [2.72, 2.72, 2.72, 2.72, 2.72, 2.72, 2.72, 2.72, 2.72, 2.72, 2.72, 2.72]}, "next_atom_beyond_those_A": 3.84, "Voronoi_volume_A3": 14.2}, "nearest_atom_to_that_site_now_A": 2.67, "Mo_to_that_A": 2.67, "over_the_lowest_form_eV": {"r²SCAN": 0.25}}], "lowest_form_over_the_lowest_state_of_Mo_here_eV": {"r²SCAN": 1.59, "PBEsol": 1.84, "RPBE": 1.51}, "main_hops": [{"hop": 1, "between_forms": ["C", "C"], "atoms_that_move_A": [["Mo", 2.61]], "Mo_at_the_top": {"neighbours_A": {"Ir": [2.46, 2.46, 2.46, 2.46, 2.94, 2.95, 2.95, 2.95]}, "next_atom_beyond_those_A": 3.58, "Voronoi_volume_A3": 17.7, "Bader_charge_e": 1.22, "moment_muB": 0.59}, "top_over_its_two_ends_eV": {"r²SCAN": [2.79, 2.79]}, "top_over_the_lowest_form_eV": {"r²SCAN": 3.04}}], "lowest_route_in_any_direction": {"hops_in_a_repeat": 5, "repeat_A": 2.72, "highest_hop": 1, "migration_barrier_eV": {"r²SCAN": 3.04, "PBEsol": 3.12, "RPBE": 2.86}}}, {"defect": "Mo as an interstitial, or on a site beside an interstitial Ir atom", "not_calculated": "The learned potential put this defect's forms, and any routes that it found, over 1 eV above another's."}], "at_the_interface": [{"defect": "Mo on a site", "searched": {"PET-MAD": {"starts": 28, "forms": 12}, "r²SCAN": {"forms": 6}}, "forms": [{"form": "A", "Mo": {"height_A": -3.38, "neighbours_A": {"Ir": [2.68, 2.68, 2.68, 2.7, 2.7, 2.7, 2.71, 2.71, 2.71, 2.76, 2.76, 2.76]}, "next_atom_beyond_those_A": 3.86, "Voronoi_volume_A3": 14.1, "from_the_nearest_Ir_site_A": 0.03, "Bader_charge_e": 1.21}, "over_the_lowest_form_eV": {"r²SCAN": 0.0}}, {"form": "B", "Mo": {"height_A": -3.38, "neighbours_A": {"Ir": [2.65, 2.68, 2.68, 2.69, 2.7, 2.7, 2.71, 2.72, 2.74, 2.74, 2.75, 2.82]}, "next_atom_beyond_those_A": 3.78, "Voronoi_volume_A3": 14.2, "from_the_nearest_Ir_site_A": 0.03, "Bader_charge_e": 1.2}, "over_the_lowest_form_eV": {"r²SCAN": 0.05}}, {"form": "C", "Mo": {"height_A": -3.4, "neighbours_A": {"Ir": [2.67, 2.67, 2.69, 2.69, 2.7, 2.7, 2.71, 2.72, 2.72, 2.75, 2.8, 2.85]}, "next_atom_beyond_those_A": 3.8, "Voronoi_volume_A3": 14.2, "from_the_nearest_Ir_site_A": 0.01, "Bader_charge_e": 1.2}, "over_the_lowest_form_eV": {"r²SCAN": 0.09}}], "lowest_form_over_the_lowest_state_of_Mo_here_eV": {"r²SCAN": 0.0, "PBEsol": 0.0, "RPBE": 0.0}}, {"defect": "Mo in place of Ir, with one Ir vacancy", "searched": {"PET-MAD": {"starts": 292, "forms": 279, "paths": 645}, "r²SCAN": {"forms": 31, "paths": 8, "further_tops_looked_at": 12}}, "forms": [{"form": "A", "Mo": {"height_A": -3.4, "neighbours_A": {"Ir": [2.66, 2.66, 2.68, 2.69, 2.7, 2.71, 2.73, 2.74, 2.74, 2.75, 2.81, 2.84]}, "next_atom_beyond_those_A": 3.79, "Voronoi_volume_A3": 14.3, "from_the_nearest_Ir_site_A": 0.02, "Bader_charge_e": 1.22}, "emptiest_Ir_site_before_it_was_emptied": {"height_A": -3.46, "neighbours_A": {"Ir": [2.66, 2.66, 2.7, 2.7, 2.7, 2.71, 2.71, 2.71, 2.74, 2.74, 2.75, 2.77]}, "next_atom_beyond_those_A": 3.79, "Voronoi_volume_A3": 14.1}, "nearest_atom_to_that_site_now_A": 2.5, "Mo_to_that_A": 5.41, "over_the_lowest_form_eV": {"r²SCAN": 0.0}}, {"form": "B", "Mo": {"height_A": -3.38, "neighbours_A": {"Ir": [2.67, 2.67, 2.68, 2.68, 2.69, 2.72, 2.72, 2.72, 2.73, 2.74, 2.78]}, "next_atom_beyond_those_A": 3.74, "Voronoi_volume_A3": 15.2, "from_the_nearest_Ir_site_A": 0.04, "Bader_charge_e": 1.21}, "emptiest_Ir_site_before_it_was_emptied": {"height_A": -3.42, "neighbours_A": {"Ir": [2.68, 2.69, 2.7, 2.7, 2.71, 2.71, 2.72, 2.72, 2.72, 2.76, 2.81, 2.88]}, "next_atom_beyond_those_A": 3.8, "Voronoi_volume_A3": 14.4}, "nearest_atom_to_that_site_now_A": 2.58, "Mo_to_that_A": 2.71, "over_the_lowest_form_eV": {"r²SCAN": 0.5}}, {"form": "C", "Mo": {"height_A": -3.39, "neighbours_A": {"Ir": [2.65, 2.66, 2.68, 2.68, 2.69, 2.7, 2.72, 2.73, 2.75, 2.76, 2.88]}, "next_atom_beyond_those_A": 3.77, "Voronoi_volume_A3": 15.3, "from_the_nearest_Ir_site_A": 0.05, "Bader_charge_e": 1.19}, "emptiest_Ir_site_before_it_was_emptied": {"height_A": -3.41, "neighbours_A": {"Ir": [2.69, 2.69, 2.69, 2.71, 2.71, 2.71, 2.72, 2.72, 2.72, 2.78, 2.78, 2.78]}, "next_atom_beyond_those_A": 3.84, "Voronoi_volume_A3": 14.3}, "nearest_atom_to_that_site_now_A": 2.64, "Mo_to_that_A": 2.67, "over_the_lowest_form_eV": {"r²SCAN": 0.7}}], "lowest_form_over_the_lowest_state_of_Mo_here_eV": {"r²SCAN": 1.1, "PBEsol": 1.37, "RPBE": 1.06}, "main_hops": [{"hop": 1, "between_forms": ["one that isn't listed", "one that isn't listed"], "atoms_that_move_A": [["Mo", 2.68]], "Mo_at_the_top": {"height_A": -3.37, "neighbours_A": {"Ir": [2.44, 2.5, 2.55, 2.55, 2.74, 2.89, 2.93, 3.01]}, "next_atom_beyond_those_A": 3.48, "Voronoi_volume_A3": 17.7, "Bader_charge_e": 1.19}, "top_over_the_lowest_form_eV": {"r²SCAN": 2.95}}, {"hop": 2, "between_forms": ["one that isn't listed", "one that isn't listed"], "atoms_that_move_A": [["Mo", 2.62]], "Mo_at_the_top": {"height_A": -3.34, "neighbours_A": {"Ir": [2.48, 2.49, 2.53, 2.59, 2.7, 2.91, 2.97, 2.99]}, "next_atom_beyond_those_A": 3.44, "Voronoi_volume_A3": 17.7, "Bader_charge_e": 1.19}, "top_over_the_lowest_form_eV": {"r²SCAN": 3.03}}, {"hop": 3, "between_forms": ["B", "C"], "atoms_that_move_A": [["Mo", 2.67]], "Mo_at_the_top": {"height_A": -3.32, "neighbours_A": {"Ir": [2.46, 2.49, 2.5, 2.54, 2.8, 2.89, 2.97, 3.0]}, "next_atom_beyond_those_A": 3.52, "Voronoi_volume_A3": 17.8, "Bader_charge_e": 1.18, "moment_muB": 0.47}, "top_over_its_two_ends_eV": {"r²SCAN": [2.54, 2.34]}, "top_over_the_lowest_form_eV": {"r²SCAN": 3.03}}, {"hop": 4, "between_forms": ["one that isn't listed", "one that isn't listed"], "atoms_that_move_A": [["Mo", 2.77]], "Mo_at_the_top": {"height_A": -3.42, "neighbours_A": {"Ir": [2.43, 2.48, 2.52, 2.59, 2.74, 2.83, 2.86, 2.87]}, "next_atom_beyond_those_A": 3.53, "Voronoi_volume_A3": 17.4, "Bader_charge_e": 1.2}, "top_over_the_lowest_form_eV": {"r²SCAN": 3.05}}], "lowest_route_along_[-101]": {"hops_in_a_repeat": 36, "repeat_A": {"[-101]": 5.44, "[1-21]": 9.42}, "highest_hop": 4, "migration_barrier_eV": {"r²SCAN": 3.05, "PBEsol": 3.11, "RPBE": 2.86}}, "lowest_route_along_[1-21]": {"hops_in_a_repeat": 36, "repeat_A": {"[-101]": 5.44, "[1-21]": 9.42}, "highest_hop": 4, "migration_barrier_eV": {"r²SCAN": 3.05, "PBEsol": 3.11, "RPBE": 2.86}}}, {"defect": "Mo as an interstitial, or on a site beside an interstitial Ir atom", "not_calculated": "The learned potential put this defect's forms, and any routes that it found, over 1 eV above another's."}], "result": {"in the perfect crystal": {"carried_in_r²SCAN_by": "Mo in place of Ir, with one Ir vacancy", "activation_energy_eV": {"r²SCAN": 4.63, "PBEsol": 4.96, "RPBE": 4.38}}, "along [-101]": {"carried_in_r²SCAN_by": "Mo in place of Ir, with one Ir vacancy", "activation_energy_eV": {"r²SCAN": 4.16, "PBEsol": 4.48, "RPBE": 3.91}}, "along [1-21]": {"carried_in_r²SCAN_by": "Mo in place of Ir, with one Ir vacancy", "activation_energy_eV": {"r²SCAN": 4.16, "PBEsol": 4.48, "RPBE": 3.91}}, "segregation_energy_eV_negative_if_bound": {"r²SCAN": 0.14, "PBEsol": 0.12, "RPBE": 0.13}, "easiest_top_over_the_lowest_state_in_the_perfect_crystal_eV": {"r²SCAN": 4.3, "PBEsol": 4.6, "RPBE": 4.05}, "easiest_direction_less_the_perfect_crystal_eV": {"r²SCAN": -0.47, "PBEsol": -0.49, "RPBE": -0.46}, "agreement": "The methods agree on the sign. In r²SCAN, PBEsol and RPBE the activation energy is lower along the interface. They span 0.03 eV, or 6% of the largest.", "with_the_segregation_energy_counted": {"about": "That difference plus the segregation energy is the change in the activation energy of the flux of Mo, while it's dilute and in equilibrium with the perfect crystal. A strongly bound one soon fills its sites, and then gains less.", "easiest_direction_less_the_perfect_crystal_eV": {"r²SCAN": -0.33, "PBEsol": -0.36, "RPBE": -0.33}, "agreement": "The methods agree on the sign. In r²SCAN, PBEsol and RPBE that flux has a lower activation energy along the interface. They span 0.03 eV, or 8% of the largest."}, "log10_rates": {"about": "The common logarithm of (kT/h) exp(−E/kT), per second, with that activation energy as E. The prefactor is assumed, and entropies and correlation are left out, so it may be off by a few powers of ten.", "at_100_C": {"easiest direction": {"r²SCAN": -43.3, "PBEsol": -47.6, "RPBE": -39.9, "spread": 7.7}, "perfect crystal": {"r²SCAN": -49.6, "PBEsol": -54.1, "RPBE": -46.3, "spread": 7.8}}, "at_400_C": {"easiest direction": {"r²SCAN": -18.0, "PBEsol": -20.4, "RPBE": -16.1, "spread": 4.3}, "perfect crystal": {"r²SCAN": -21.5, "PBEsol": -24.0, "RPBE": -19.6, "spread": 4.4}}}}, "structures": {"of": "Mo in place of Ir, with one Ir vacancy, at the interface, relaxed in r²SCAN", "cell_A": [[10.8748, 0.0, 0.0], [-5.4374, 9.4178, 0.0], [-5.4374, 3.1393, 24.319]], "interface_at_z_A": 12.16, "symbols": "N N N N N N N N N N N N N Ta Ta Ta Ta Ta Ta Ta Ta Ta Ta Ta Ta Ta Ir Ir Ir Ir Ir Ir Ir Ir Ir Ir Ir Ir Ir Ir Ir Ir Ta Ta Ta Ta Ta Ta Ta Ta Ta Ta Ta Ta Ta N N N N N N N N N N N N N Ta Ta Ta Ta Ta Ta Ta Ta Ta Ta Ta Ta Ta N N N N N N N N N N N N N Ta Ta Ta Ta Ta Ta Ta Ta Ta Ta Ta Ta Ta Ir Ir Ir Ir Ir Ir Ir Ir Ir Ir Ir Ir Ir Ir Ir Ir Ir Ir Ir Ir Ir Ir Ir Ir Ir Ir Ir Ir Ir Ir Ir Ir Ir Ir Ir Ir Ir Ir Ir Ir Ir Ir Ir Ir Ir Ir Ir Ir Ir Ir Ir Ir Ir Ir Ir Ir Ir Ir Ir Ir Ir Ir Ir Ir Ir Ir Ir Ir Ir Ir Ir Ir Ir Ir Ir Ir Ir Ir Mo", "lowest_form_A": [[-4.27, 4.31, 20.46], [-6.35, 6.48, 20.42], [3.69, 3.58, 20.42], [2.5, 8.65, 20.42], [1.63, 5.77, 20.4], [0.8, 2.9, 20.42], [0.4, 10.81, 20.46], [-0.44, 7.93, 20.42], [-1.3, 5.08, 20.42], [-7.56, 11.61, 20.46], [-2.55, 10.1, 20.45], [-3.4, 7.22, 20.45], [-5.48, 9.41, 20.45], [-2.58, 3.98, 21.91], [-4.75, 5.97, 21.91], [5.28, 3.02, 21.91], [-6.69, 8.13, 21.9], [3.24, 5.23, 21.88], [-3.04, 11.8, 21.9], [-8.69, 10.31, 21.91], [1.29, 7.44, 21.88], [0.36, 4.65, 21.88], [-5.88, 11.2, 21.91], [-0.79, 9.56, 21.91], [-1.69, 6.8, 21.9], [-3.81, 8.91, 21.89], [-5.08, 3.49, 24.31], [-6.48, 5.9, 24.12], [-8.05, 8.19, 24.1], [-9.35, 10.52, 24.31], [-2.43, 3.3, 24.31], [-3.69, 5.77, 24.18], [-5.12, 8.14, 24.12], [-6.58, 10.38, 24.18], [0.36, 3.32, 24.12], [-1.06, 5.6, 24.1], [-2.48, 8.16, 24.12], [-3.82, 10.44, 24.12], [3.12, 3.53, 24.1], [1.63, 5.77, 24.04], [0.14, 8.1, 24.12], [-1.15, 10.58, 24.18], [-2.58, 3.96, 13.2], [-4.74, 5.95, 13.28], [5.28, 3.02, 13.28], [4.18, 8.12, 13.29], [3.25, 5.22, 13.32], [2.41, 2.36, 13.29], [2.16, 10.29, 13.26], [1.3, 7.43, 13.33], [0.35, 4.63, 13.31], [-0.44, 1.72, 13.27], [-0.81, 9.55, 13.29], [-1.7, 6.78, 13.28], [-3.8, 8.89, 13.29], [-4.25, 4.3, 14.72], [4.53, 6.47, 14.77], [3.7, 3.56, 14.78], [2.49, 8.64, 14.77], [1.63, 5.76, 14.79], [0.79, 2.88, 14.76], [0.39, 10.8, 14.73], [-0.44, 7.91, 14.78], [-1.31, 5.06, 14.75], [-2.12, 2.15, 14.71], [-2.55, 10.09, 14.74], [-3.41, 7.2, 14.73], [-5.47, 9.38, 14.73], [-2.56, 3.83, 16.13], [-4.66, 5.99, 16.16], [5.39, 3.09, 16.15], [-6.73, 8.18, 16.16], [3.3, 5.27, 16.18], [2.46, 2.37, 16.16], [2.06, 10.35, 16.15], [1.22, 7.45, 16.18], [0.37, 4.56, 16.17], [-5.9, 11.08, 16.15], [-0.87, 9.61, 16.16], [-1.73, 6.72, 16.16], [-3.81, 8.9, 16.16], [-4.23, 4.31, 17.59], [-6.32, 6.49, 17.6], [3.72, 3.57, 17.6], [2.48, 8.67, 17.6], [1.63, 5.76, 17.6], [0.79, 2.86, 17.59], [0.38, 10.83, 17.59], [-0.46, 7.93, 17.6], [-1.32, 5.04, 17.59], [-7.57, 11.57, 17.59], [-2.55, 10.1, 17.59], [-3.4, 7.21, 17.59], [-5.48, 9.39, 17.59], [-2.56, 3.84, 19.03], [-4.66, 6.0, 19.03], [5.39, 3.1, 19.03], [-6.73, 8.19, 19.03], [3.3, 5.28, 19.02], [-2.97, 11.8, 19.03], [-8.82, 10.36, 19.03], [1.22, 7.46, 19.02], [0.37, 4.57, 19.02], [-5.9, 11.09, 19.03], [-0.87, 9.62, 19.03], [-1.73, 6.73, 19.03], [-3.81, 8.91, 19.03], [-3.81, 8.92, 2.2], [0.28, 1.9, 2.14], [-1.12, 4.22, 2.1], [-2.5, 6.55, 2.13], [-1.05, 8.88, 2.14], [3.03, 1.81, 2.14], [1.65, 4.2, 2.1], [0.26, 6.55, 2.09], [1.66, 8.94, 2.1], [5.73, 1.83, 2.1], [4.35, 4.17, 2.12], [2.98, 6.6, 2.1], [4.36, 8.97, 2.13], [8.43, 1.88, 2.1], [7.04, 4.2, 2.09], [5.65, 6.55, 2.14], [-2.44, 8.11, 4.34], [1.63, 1.08, 4.37], [0.26, 3.45, 4.31], [-1.09, 5.78, 4.33], [0.29, 8.13, 4.33], [4.36, 1.06, 4.34], [2.98, 3.42, 4.33], [1.63, 5.78, 4.31], [2.99, 8.14, 4.34], [7.08, 1.07, 4.33], [5.71, 3.42, 4.3], [4.32, 5.78, 4.32], [-5.18, 8.14, 4.37], [-1.09, 1.1, 4.34], [-2.45, 3.44, 4.32], [-3.83, 5.78, 4.33], [-1.07, 7.37, 6.56], [-2.45, 9.74, 6.58], [1.63, 2.65, 6.59], [0.28, 5.0, 6.55], [1.63, 7.35, 6.58], [0.29, 9.72, 6.55], [4.32, 2.66, 6.55], [2.98, 5.01, 6.57], [4.34, 7.34, 6.57], [2.98, 9.73, 6.6], [7.07, 2.65, 6.54], [5.7, 4.99, 6.53], [-3.8, 7.36, 6.55], [-5.2, 9.72, 6.57], [-1.1, 2.65, 6.56], [-2.43, 5.0, 6.54], [0.26, 6.58, 8.8], [-1.11, 8.98, 8.78], [1.65, 4.2, 8.79], [2.99, 6.59, 8.8], [1.6, 8.92, 8.76], [4.36, 4.24, 8.75], [5.75, 6.57, 8.77], [4.37, 8.88, 8.76], [5.69, 1.89, 8.71], [7.1, 4.24, 8.68], [-2.42, 6.6, 8.75], [-3.8, 8.94, 8.76], [0.22, 1.83, 8.77], [-1.06, 4.21, 8.73], [1.62, 5.78, 11.17], [0.17, 8.1, 11.09], [-1.11, 10.6, 11.02], [3.07, 3.53, 11.06], [4.36, 5.87, 11.06], [2.84, 8.18, 11.08], [1.6, 10.53, 10.82], [5.79, 3.49, 10.88], [-3.7, 5.76, 10.99], [-5.13, 8.1, 11.08], [-6.64, 10.44, 10.95], [-2.43, 3.24, 10.73], [-1.05, 5.64, 11.07], [-2.45, 8.19, 11.06], [-3.86, 10.47, 11.06], [0.3, 3.36, 11.03], [2.95, 1.88, 8.76]], "top_of_the_easiest_route_A": [[-4.27, 4.31, 20.46], [-6.35, 6.48, 20.42], [3.69, 3.58, 20.42], [2.5, 8.65, 20.42], [1.63, 5.77, 20.4], [0.8, 2.9, 20.42], [0.4, 10.81, 20.46], [-0.44, 7.93, 20.42], [-1.3, 5.08, 20.42], [-7.56, 11.61, 20.46], [-2.55, 10.1, 20.45], [-3.4, 7.22, 20.45], [-5.48, 9.41, 20.45], [-2.58, 3.98, 21.91], [-4.75, 5.97, 21.91], [5.28, 3.02, 21.91], [-6.69, 8.13, 21.9], [3.24, 5.23, 21.88], [-3.04, 11.8, 21.9], [-8.69, 10.31, 21.91], [1.29, 7.44, 21.88], [0.36, 4.65, 21.88], [-5.88, 11.2, 21.91], [-0.79, 9.56, 21.91], [-1.69, 6.8, 21.9], [-3.81, 8.91, 21.89], [-5.08, 3.49, 24.31], [-6.48, 5.9, 24.12], [-8.05, 8.19, 24.1], [-9.35, 10.52, 24.31], [-2.43, 3.3, 24.31], [-3.69, 5.77, 24.18], [-5.12, 8.14, 24.12], [-6.58, 10.38, 24.18], [0.36, 3.32, 24.12], [-1.06, 5.6, 24.1], [-2.48, 8.16, 24.12], [-3.82, 10.44, 24.12], [3.12, 3.53, 24.1], [1.63, 5.77, 24.04], [0.14, 8.1, 24.12], [-1.15, 10.58, 24.18], [-2.63, 3.97, 13.29], [-4.75, 6.03, 13.3], [5.22, 3.05, 13.28], [4.18, 8.22, 13.31], [3.23, 5.24, 13.32], [2.34, 2.37, 13.29], [2.11, 10.36, 13.19], [1.26, 7.44, 13.35], [0.32, 4.63, 13.34], [-0.54, 1.78, 13.24], [-0.86, 9.58, 13.31], [-1.7, 6.8, 13.29], [-3.82, 8.9, 13.29], [-4.3, 4.33, 14.73], [4.5, 6.51, 14.77], [3.65, 3.6, 14.77], [2.46, 8.7, 14.76], [1.6, 5.77, 14.8], [0.75, 2.89, 14.76], [0.35, 10.84, 14.72], [-0.46, 7.93, 14.78], [-1.34, 5.08, 14.78], [-2.17, 2.2, 14.72], [-2.58, 10.11, 14.75], [-3.42, 7.23, 14.74], [-5.5, 9.43, 14.74], [-2.59, 3.85, 16.16], [-4.68, 6.02, 16.16], [5.36, 3.12, 16.15], [-6.76, 8.21, 16.16], [3.27, 5.29, 16.17], [2.44, 2.39, 16.16], [2.03, 10.38, 16.13], [1.2, 7.47, 16.18], [0.34, 4.57, 16.18], [-5.93, 11.1, 16.15], [-0.9, 9.64, 16.16], [-1.74, 6.74, 16.17], [-3.83, 8.92, 16.16], [-4.25, 4.32, 17.6], [-6.34, 6.5, 17.6], [3.7, 3.59, 17.6], [2.46, 8.69, 17.59], [1.61, 5.78, 17.6], [0.77, 2.88, 17.59], [0.37, 10.84, 17.59], [-0.48, 7.95, 17.6], [-1.33, 5.06, 17.6], [-7.59, 11.58, 17.59], [-2.57, 10.12, 17.6], [-3.41, 7.22, 17.6], [-5.5, 9.41, 17.6], [-2.57, 3.85, 19.04], [-4.67, 6.01, 19.03], [5.38, 3.11, 19.04], [-6.74, 8.2, 19.03], [3.29, 5.28, 19.02], [-2.98, 11.8, 19.03], [-8.83, 10.37, 19.03], [1.21, 7.47, 19.02], [0.36, 4.57, 19.02], [-5.91, 11.1, 19.03], [-0.88, 9.63, 19.03], [-1.73, 6.74, 19.03], [-3.82, 8.91, 19.03], [-3.8, 8.89, 2.21], [0.31, 1.9, 2.13], [-1.1, 4.21, 2.1], [-2.49, 6.53, 2.13], [-1.04, 8.85, 2.14], [3.04, 1.78, 2.15], [1.67, 4.2, 2.09], [0.28, 6.53, 2.09], [1.67, 8.92, 2.1], [5.74, 1.82, 2.09], [4.36, 4.17, 2.11], [3.0, 6.57, 2.09], [4.38, 8.96, 2.13], [8.45, 1.88, 2.08], [7.05, 4.18, 2.1], [5.67, 6.53, 2.14], [-2.41, 8.09, 4.37], [1.66, 1.05, 4.36], [0.31, 3.43, 4.32], [-1.05, 5.76, 4.33], [0.33, 8.09, 4.34], [4.39, 1.02, 4.33], [3.01, 3.4, 4.32], [1.67, 5.76, 4.32], [3.02, 8.12, 4.32], [7.1, 1.05, 4.28], [5.72, 3.39, 4.31], [4.35, 5.75, 4.33], [-5.16, 8.1, 4.38], [-1.04, 1.08, 4.29], [-2.42, 3.42, 4.31], [-3.8, 5.75, 4.34], [-1.01, 7.33, 6.58], [-2.41, 9.68, 6.55], [1.66, 2.62, 6.55], [0.34, 4.98, 6.58], [1.69, 7.37, 6.67], [0.31, 9.68, 6.54], [4.37, 2.61, 6.52], [3.03, 4.96, 6.57], [4.37, 7.35, 6.64], [3.03, 9.73, 6.45], [7.09, 2.62, 6.49], [5.74, 4.98, 6.54], [-3.78, 7.33, 6.57], [-5.13, 9.68, 6.55], [-1.03, 2.62, 6.51], [-2.38, 4.99, 6.54], [0.31, 6.52, 8.83], [-1.06, 8.89, 8.77], [3.02, 1.8, 8.75], [1.66, 4.11, 8.8], [3.06, 6.35, 8.87], [5.73, 1.82, 8.66], [4.46, 4.14, 8.77], [5.79, 6.53, 8.78], [8.47, 1.87, 8.62], [7.15, 4.19, 8.71], [-2.39, 6.53, 8.77], [-3.77, 8.86, 8.76], [0.29, 1.73, 8.74], [-1.01, 4.14, 8.77], [1.62, 5.64, 11.18], [0.16, 7.96, 11.13], [-1.01, 10.47, 10.98], [3.14, 3.41, 11.08], [4.49, 5.67, 11.04], [2.88, 7.91, 11.18], [1.64, 10.2, 10.64], [5.89, 3.31, 10.88], [-3.63, 5.64, 11.04], [-5.09, 8.0, 11.1], [-6.54, 10.18, 10.85], [-2.33, 3.15, 10.95], [-1.02, 5.5, 11.12], [-2.43, 8.1, 11.04], [-3.83, 10.36, 11.04], [0.4, 3.24, 11.1], [3.02, 8.78, 8.74]]}, "notes_on_the_results": {"doubts": ["For Mo in place of Ir, with one Ir vacancy, at the interface: the host can rebuild around it into a structure that is 1.27 eV lower in r²SCAN, at the relaxations' settings. That was set aside, so its forms here are only metastable, and a route through rebuilt ones might have a lower top."]}, "run_times": ["search for forms and paths on the learned potential PET-MAD, 19 runs (107 to 187 atoms): 2 to 2,182 s each on 8 vCPUs (AMD EPYC, AMD EPYC 9755, Intel Xeon).", "search for forms and paths on the learned potential PET-MAD, 3 runs (186 to 188 atoms): 19 to 13,350 s each on 16 vCPUs (AMD EPYC, Intel Xeon 6975P-C).", "force constants on the learned potential PET-MAD, from which DFT's optimiser starts, 19 runs (186 to 187 atoms): 61 to 274 s each on 8 vCPUs (AMD EPYC, AMD EPYC 9755, Intel Xeon).", "r²SCAN relaxations of forms, paths and saddles in the DFT code, 21 runs (186 to 187 atoms): 20 to 177 s each on one H100.", "r²SCAN single point, with a search for lower electronic states, in the DFT code, 15 runs (107 to 187 atoms): 45 to 406 s each on one H100.", "PBEsol stresses of the perfect crystal, for its lattice, in the DFT code (1 atoms): 5 s on 16 vCPUs (AMD EPYC).", "PBEsol single point, with a search for lower electronic states, in the DFT code, 9 runs (107 to 187 atoms): 23 to 62 s each on one H100.", "RPBE stresses of the perfect crystal, for its lattice, in the DFT code (1 atoms): 5 s on 16 vCPUs (AMD EPYC).", "RPBE single point, with a search for lower electronic states, in the DFT code, 9 runs (107 to 187 atoms): 26 to 84 s each on one H100.", "r²SCAN single point, with a search for lower electronic states, in the DFT code, 2 runs (108 to 187 atoms): 49 to 92 s each on one H200.", "PBEsol single point, with a search for lower electronic states, in the DFT code, 2 runs (108 to 187 atoms): 20 to 44 s each on one H200.", "RPBE single point, with a search for lower electronic states, in the DFT code, 2 runs (108 to 187 atoms): 27 to 47 s each on one H200.", "r²SCAN relaxations of forms, paths and saddles in the DFT code, 7 runs (107 to 108 atoms): 246 to 1,227 s each on 8 vCPUs (AMD EPYC, AMD EPYC 9755, Intel Xeon, Intel Xeon Platinum 8488C)."]}